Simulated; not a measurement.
{"formula": "C11H15N3OS", "space_group": "P-1", "property": "spin–orbit splittings at the band edges", "method": {"name": "r²SCAN with spin–orbit coupling", "program": "dft", "known_error": "In our tests on 11 semiconductors with no atom heavier than tellurium, r²SCAN's split-off energies were typically 5% under the measured ones (in Carrier and Wei, arXiv:cond-mat/0403409), while its gaps are usually too narrow, and its spin splittings have had only one test against measurement (Sakano et al., arXiv:1205.3005)."}, "notes": ["The bands, and so the gap, were made self-consistent with spin–orbit coupling, with no atom moved.", "The crystal has an inversion, which with time reversal keeps every level twofold, so no band's spins are split.", "Coordinates of k are in the reciprocal axes of the conventional cell.", "The remaining notes are on the crystal's structure and ground state.", "In a crystal of molecules, the gap in r²SCAN+rVV10 was typically 35 to 45% narrower than by G₀W₀ in our tests."], "values": {"r²SCAN_gap_without_the_coupling_eV": 2.99, "r²SCAN_gap_with_the_coupling_eV": 2.99, "valence_top_at": "zone-boundary point k = (0.5, 0.5, 0)", "conduction_bottom_at": "zone-boundary point k = (0.5, 0.5, 0)", "valence_spin_splitting_meV": 0, "valence_spin_splitting_coefficient_α_eV_Å": 0, "conduction_spin_splitting_meV": 0, "conduction_spin_splitting_coefficient_α_eV_Å": 0}, "structure": {"cell": {"a": 4.525, "b": 9.555, "c": 13.462, "alpha": 88.03, "beta": 87.79, "gamma": 78.3}, "sites": [["C", "2i", 0.0417, 0.4227, 0.1335], ["C", "2i", 0.0816, 0.3459, 0.7781], ["C", "2i", 0.2088, 0.4532, 0.836], ["C", "2i", 0.25, 0.8049, 0.8627], ["C", "2i", 0.2674, 0.9576, 0.3147], ["C", "2i", 0.3354, 0.3561, 0.5261], ["C", "2i", 0.363, 0.3237, 0.4159], ["C", "2i", 0.4198, 0.8616, 0.7078], ["C", "2i", 0.4412, 0.0356, 0.2538], ["C", "2i", 0.4461, 0.8265, 0.6007], ["C", "2i", 0.4638, 0.0097, 0.1491], ["H", "2i", 0.042, 0.6027, 0.2859], ["H", "2i", 0.0721, 0.7054, 0.1758], ["H", "2i", 0.1426, 0.3628, 0.1984], ["H", "2i", 0.1388, 0.3302, 0.3856], ["H", "2i", 0.2208, 0.46, 0.0897], ["H", "2i", 0.2105, 0.4646, 0.5386], ["H", "2i", 0.2184, 0.2817, 0.5668], ["H", "2i", 0.263, 0.2623, 0.7498], ["H", "2i", 0.2195, 0.8312, 0.5734], ["H", "2i", 0.3228, 0.4008, 0.9017], ["H", "2i", 0.3782, 0.4951, 0.7904], ["H", "2i", 0.3586, 0.9153, 0.9823], ["H", "2i", 0.4677, 0.4019, 0.3738], ["H", "2i", 0.4557, 0.0945, 0.4424], ["H", "2i", 0.4418, 0.6549, 0.4425], ["O", "2i", 0.3455, 0.9229, 0.1067], ["N", "2i", 0.1191, 0.8962, 0.3645], ["N", "2i", 0.2649, 0.7822, 0.7669], ["N", "2i", 0.3709, 0.9056, 0.9049], ["S", "2i", 0.0732, 0.7037, 0.947]], "relaxed_in": "r²SCAN+rVV10", "starting_structure": "a measured one from the Crystallography Open Database"}, "ground_state": {"method": "r²SCAN+rVV10", "program": "dft", "energy_above_hull_meV_per_atom": 166, "magnetic_order": "none"}, "notes_on_the_results": {"notes": ["Without the coupling, neither edge is a threefold level that lies clear of the other bands, so no split-off energy is given.", "The remaining notes are on the crystal's structure and ground state.", "Its volume ends 5% smaller than in the measured structure from which it began. The calculation leaves out thermal and zero-point expansion."]}, "run_times": {"this_property": ["r²SCAN single point, 2 runs (62 atoms): 7 s (16 k-points) and 19 s (80 k-points) on 16 vCPUs (AMD EPYC).", "r²SCAN single point with band energies, 3 runs (62 atoms, 16 k-points): from 11 s (bands at 45 k-points) to 25 s (bands at 101 k-points) on 16 vCPUs (AMD EPYC), summing to 48 s.", "r²SCAN+SOC single point with band energies (62 atoms, 16 k-points, with a search for the band edges over many further k-points): 19 s on 16 vCPUs (AMD EPYC).", "Together these used 25 vCPU-minutes."]}}